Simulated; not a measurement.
{"material": "amorphous MgSiO₃ on monolayer WSe₂", "family": "amorphous insulators on monolayer channels", "design": {"channel": "WSe2", "host": "Mg", "guest": "Si", "share": 0.5, "nitrogen": 0}, "what": "one periodic stack of amorphous MgSiO₃ and monolayer WSe₂, with two interfaces", "formula": "Mg29W12H8O91Se24Si29", "method": "A stack is periodic, with one perfect trigonal prismatic sheet of 12 formula units between the two faces of a film of the insulator. The film was melted and quenched alone by the learned potential PET-MAD, with every mass set to 25 u, and four hydrogens on each face, which extra anions balance (two H₂O in an oxide). Restraints kept it within 21 Å, the anions apart, and each hydrogen on an anion near its face. That potential, with D3's dispersion, laid the sheet on the film and set the stack's height. Then r²SCAN+rVV10 relaxed its atoms for up to about eight steps at Γ, and r²SCAN at one other k-point lined up the sheet and the film's middle by the potentials at their atoms. The insulator's edges are medians over 6 cells of the glass alone, which PET-MAD quenched and r²SCAN relaxed. They are from PBE0 with 1/ε∞ of exact exchange, in one snapshot of PET-MAD's zero-point and 300 K vibrations. The sheet is cut from the 2H crystal, as r²SCAN+rVV10 relaxes that. Its edges are the free sheet's in HSE06, each moved as spin–orbit coupling moves r²SCAN's. The code is our DFT code, but for the crystal, the spin–orbit shifts and the glass's ε∞, which are VASP's.", "check_against_measurements": {"summary": "This method failed its check, against 20 barriers for holes by photoemission on MoS₂ and WS₂ of one or more layers. A change of insulator was 1.31 eV off (root mean square), where 0.5 was allowed and predicting no change gives 1.28. The values were 1.0 eV off, and the worst, one each of TiO₂ and ZnO, 2.5 eV. Three changes of channel on silica were 0.95 eV off, against 0.57. Six conduction edges by internal photoemission were from 0.4 eV too low to 1.4 eV too high. These figures are from before hydrogen was tethered to the anions in the melt. The channel's gap, which the barrier for electrons subtracts, is unchecked, as are the density, the permittivity and the bonds.", "properties": {}}, "caveats": ["The barriers rest on the dipoles of the film's faces, which the potential and the assumed amount of hydrogen set, and the standard errors leave that out. The potential feels no long-range field, and nothing keeps a film unpolarised. So a stack's barriers are for the film's middle, between faces whose own can differ by 2 eV. An insulator that is grown on a sheet may meet it quite differently, and its screening of the sheet's gap isn't included.", "A stack has a gap if r²SCAN gives it over 0.3 eV at its one k-point. The others are averaged in, and the mean is unsound if they are the majority.", "By our own rule, a cell is partly crystallised if its cations' strongest Bragg peak is over half a perfect crystal's. Glassy ones have 0.15 to 0.4 of it, and some lie between.", "The hybrid's gaps of these glasses can miss those of real films by about 2 eV either way. Silica's is 9.9 eV against a measured 8.9 (Afanas'ev and Stesmans, 2000).", "The quick quench leaves defects in some films, such as molecules of water, or silicon with under four anions."], "against_photoemission": "This very pair wasn't compared. In the check's SiO₂ on multilayer WSe₂, the insulator's conduction edge over the channel's valence edge is 0.41 eV below one group's measured value. This design may miss by another amount.", "this_stack": {"electron_barrier_ev": 2.561, "hole_barrier_ev": 3.537, "r2scan_gap_at_one_k_point_ev": 2.267}, "mean_of_all_stacks": {"electron_barrier_ev": 2.316, "hole_barrier_ev": 3.781, "percent_with_a_gap": 100.0}, "partly_crystallised": false, "strongest_bragg_peak_of_the_cations": 0.331, "closest_pair_across_without_hydrogen": {"atoms": "Se–Mg", "angstrom": 2.78}, "hydrogens_on_no_anion": 0, "oxygens_with_two_or_more_hydrogens": 0, "silicons_with_under_four_anions": 0, "quench_ps": 14.7, "structure_from_learned_potential": {"lattice_angstrom": [[11.424, 0.0, 0.0], [-5.712, 9.894, 0.0], [0.0, 0.0, 26.855]], "sites_fractional": [["W", 0.1854, 0.67, 0.0444], ["Se", 0.8502, 0.3334, 0.9837], ["Se", 0.8508, 0.3355, 0.1063], ["W", 0.3502, 0.0021, 0.045], ["Se", 0.0184, 0.67, 0.983], ["Se", 0.0177, 0.6689, 0.1064], ["W", 0.1841, 0.1685, 0.0447], ["Se", 0.8518, 0.8359, 0.9826], ["Se", 0.8505, 0.8353, 0.1065], ["W", 0.3516, 0.503, 0.0441], ["Se", 0.0178, 0.1687, 0.9827], ["Se", 0.0173, 0.1686, 0.1066], ["W", 0.5172, 0.8355, 0.0446], ["Se", 0.184, 0.5023, 0.9824], ["Se", 0.1855, 0.5033, 0.1057], ["W", 0.5162, 0.335, 0.0446], ["Se", 0.1845, 0.0022, 0.9826], ["Se", 0.1838, 0.0024, 0.1071], ["W", 0.684, 0.6697, 0.0443], ["Se", 0.3505, 0.3352, 0.9824], ["Se", 0.3503, 0.3363, 0.1065], ["W", 0.851, 0.0018, 0.0446], ["Se", 0.5176, 0.67, 0.9824], ["Se", 0.5175, 0.6689, 0.1064], ["W", 0.6824, 0.1675, 0.0449], ["Se", 0.3516, 0.8365, 0.9828], ["Se", 0.3508, 0.8355, 0.1069], ["W", 0.8513, 0.5025, 0.0446], ["Se", 0.5161, 0.1684, 0.9832], ["Se", 0.5169, 0.1693, 0.107], ["W", 0.0181, 0.8366, 0.0448], ["Se", 0.6844, 0.5019, 0.9827], ["Se", 0.6842, 0.5028, 0.1063], ["W", 0.0183, 0.3353, 0.0448], ["Se", 0.6843, 0.0021, 0.9825], ["Se", 0.6842, 0.0016, 0.1068], ["O", 0.6645, 0.3004, 0.4595], ["O", 0.4092, 0.0657, 0.4544], ["O", 0.2017, 0.4348, 0.5266], ["O", 0.8669, 0.3911, 0.7374], ["O", 0.1733, 0.3281, 0.3799], ["Mg", 0.2067, 0.1447, 0.5512], ["O", 0.4074, 0.3865, 0.7819], ["Mg", 0.9972, 0.3555, 0.7024], ["O", 0.4269, 0.116, 0.8029], ["O", 0.896, 0.1556, 0.7209], ["Si", 0.8034, 0.6153, 0.36], ["Si", 0.1436, 0.8528, 0.6333], ["Si", 0.9618, 0.9544, 0.6008], ["O", 0.8143, 0.1596, 0.8197], ["O", 0.5665, 0.6912, 0.2599], ["O", 0.0387, 0.7045, 0.6126], ["Mg", 0.4803, 0.223, 0.4998], ["O", 0.2505, 0.1603, 0.4796], ["Mg", 0.0193, 0.9192, 0.3986], ["O", 0.1406, 0.852, 0.6938], ["O", 0.3672, 0.1122, 0.5594], ["O", 0.7203, 0.4644, 0.3802], ["O", 0.453, 0.5469, 0.5711], ["O", 0.5194, 0.001, 0.5503], ["O", 0.8658, 0.806, 0.5809], ["O", 0.6786, 0.3896, 0.8236], ["O", 0.4262, 0.9363, 0.3646], ["O", 0.9067, 0.9873, 0.6522], ["Si", 0.2589, 0.2914, 0.7565], ["Mg", 0.2312, 0.0924, 0.3188], ["O", 0.1871, 0.7641, 0.3295], ["Mg", 0.693, 0.0841, 0.7566], ["Si", 0.3343, 0.7833, 0.3429], ["O", 0.6834, 0.5659, 0.5932], ["O", 0.2064, 0.6121, 0.4605], ["O", 0.8627, 0.7185, 0.4073], ["Mg", 0.6893, 0.0057, 0.8601], ["O", 0.7256, 0.3526, 0.6504], ["O", 0.0337, 0.9394, 0.3257], ["Mg", 0.5287, 0.5122, 0.4737], ["Mg", 0.9551, 0.1298, 0.7934], ["O", 0.8043, 0.3895, 0.5592], ["Si", 0.0581, 0.687, 0.2926], ["O", 0.6717, 0.4413, 0.728], ["Si", 0.4089, 0.6299, 0.2753], ["O", 0.1068, 0.3891, 0.2973], ["O", 0.3378, 0.9101, 0.8647], ["O", 0.3675, 0.5124, 0.3168], ["O", 0.7145, 0.664, 0.3284], ["O", 0.8454, 0.1428, 0.3706], ["O", 0.2801, 0.179, 0.7237], ["Si", 0.8093, 0.3164, 0.6094], ["Si", 0.1312, 0.7232, 0.7286], ["O", 0.2514, 0.5392, 0.6189], ["Si", 0.2269, 0.3656, 0.3227], ["O", 0.0427, 0.3736, 0.2023], ["O", 0.716, 0.9007, 0.3217], ["Mg", 0.1158, 0.7392, 0.4906], ["Mg", 0.9711, 0.8308, 0.7823], ["Mg", 0.2985, 0.2768, 0.6605], ["Si", 0.7083, 0.7362, 0.8365], ["O", 0.4431, 0.7122, 0.7253], ["O", 0.4, 0.077, 0.295], ["O", 0.3382, 0.617, 0.828], ["O", 0.3759, 0.5147, 0.4439], ["Mg", 0.7593, 0.2862, 0.8503], ["Mg", 0.4416, 0.9225, 0.4773], ["Si", 0.2835, 0.4557, 0.5784], ["Si", 0.7077, 0.7736, 0.2914], ["Si", 0.5996, 0.7509, 0.7261], ["O", 0.2392, 0.1054, 0.3902], ["O", 0.4817, 0.3805, 0.6365], ["O", 0.9916, 0.3685, 0.465], ["Si", 0.6083, 0.3304, 0.4093], ["O", 0.2628, 0.8198, 0.7615], ["Si", 0.721, 0.334, 0.7107], ["Mg", 0.8715, 0.6229, 0.567], ["Si", 0.6793, 0.0435, 0.559], ["O", 0.615, 0.1864, 0.7297], ["O", 0.2463, 0.304, 0.5942], ["Mg", 0.2938, 0.5694, 0.6898], ["Si", 0.8618, 0.0023, 0.7071], ["O", 0.0051, 0.0675, 0.5579], ["O", 0.9259, 0.6911, 0.4984], ["Si", 0.1114, 0.4886, 0.4985], ["Mg", 0.2959, 0.3039, 0.4245], ["O", 0.0459, 0.7887, 0.254], ["O", 0.8727, 0.472, 0.8806], ["O", 0.144, 0.8909, 0.4431], ["Mg", 0.4527, 0.5398, 0.8222], ["O", 0.5975, 0.1158, 0.8768], ["O", 0.6913, 0.6783, 0.4904], ["O", 0.639, 0.0804, 0.3073], ["O", 0.5407, 0.9541, 0.8055], ["O", 0.694, 0.9194, 0.7182], ["Mg", 0.651, 0.5231, 0.6681], ["Si", 0.1286, 0.4771, 0.2467], ["Mg", 0.2758, 0.0103, 0.755], ["O", 0.9923, 0.6792, 0.7579], ["Mg", 0.8271, 0.5241, 0.7796], ["Si", 0.5147, 0.079, 0.3355], ["O", 0.489, 0.3579, 0.427], ["O", 0.5606, 0.2096, 0.3687], ["Si", 0.2621, 0.048, 0.4431], ["O", 0.2298, 0.3755, 0.7105], ["Mg", 0.8586, 0.0076, 0.5093], ["O", 0.0721, 0.5782, 0.2588], ["O", 0.1431, 0.2334, 0.7974], ["O", 0.0643, 0.5644, 0.5366], ["Si", 0.8434, 0.7488, 0.4682], ["O", 0.1002, 0.0283, 0.2345], ["O", 0.7664, 0.1196, 0.5092], ["O", 0.838, 0.8316, 0.2545], ["O", 0.3285, 0.6741, 0.3808], ["O", 0.29, 0.5589, 0.2323], ["Si", 0.5266, 0.452, 0.5826], ["Mg", 0.6736, 0.7314, 0.5644], ["O", 0.7573, 0.8832, 0.8576], ["O", 0.6984, 0.9136, 0.5617], ["Mg", 0.3904, 0.7753, 0.7869], ["O", 0.282, 0.8588, 0.5235], ["Si", 0.4736, 0.0332, 0.838], ["O", 0.5087, 0.3853, 0.5292], ["O", 0.8758, 0.1288, 0.2728], ["O", 0.9054, 0.9113, 0.4606], ["O", 0.7352, 0.1505, 0.6051], ["O", 0.3017, 0.9034, 0.6192], ["Si", 0.7726, 0.0651, 0.3209], ["Mg", 0.7303, 0.5266, 0.8741], ["Mg", 0.0926, 0.5636, 0.6109], ["Mg", 0.9954, 0.2932, 0.3995], ["O", 0.6131, 0.7116, 0.7854], ["O", 0.9231, 0.9582, 0.7528], ["O", 0.8241, 0.6959, 0.8239], ["O", 0.1134, 0.9723, 0.6145], ["O", 0.6038, 0.6037, 0.8695], ["Si", 0.9974, 0.8971, 0.2679], ["Si", 0.3573, 0.6451, 0.4381], ["Mg", 0.5268, 0.303, 0.7785], ["O", 0.399, 0.7611, 0.2927], ["O", 0.1424, 0.9593, 0.8099], ["Mg", 0.8112, 0.3077, 0.4959], ["O", 0.2405, 0.2517, 0.2946], ["O", 0.1392, 0.6021, 0.6991], ["O", 0.9249, 0.6205, 0.3274], ["O", 0.6458, 0.6798, 0.6873], ["O", 0.96, 0.3766, 0.6323], ["Si", 0.3637, 0.971, 0.5651], ["O", 0.4727, 0.7803, 0.4621], ["H", 0.9594, 0.2075, 0.2833], ["H", 0.1102, 0.1154, 0.2431], ["H", 0.9609, 0.293, 0.2126], ["H", 0.4338, 0.1144, 0.2625], ["H", 0.9496, 0.5085, 0.9023], ["H", 0.2569, 0.9093, 0.8524], ["H", 0.1512, 0.0437, 0.821], ["H", 0.2716, 0.5945, 0.8533]]}, "structure_after_r2scan": {"lattice_angstrom": [[11.424, 0.0, 0.0], [-5.712, 9.894, 0.0], [0.0, 0.0, 26.855]], "sites_fractional": [["W", 0.2053, 0.6861, 0.0381], ["Se", 0.8708, 0.3506, 0.9757], ["Se", 0.8713, 0.3516, 0.1], ["W", 0.3714, 0.0188, 0.0385], ["Se", 0.0392, 0.6862, 0.9757], ["Se", 0.0386, 0.6853, 0.1005], ["W", 0.2048, 0.1856, 0.0381], ["Se", 0.8724, 0.8525, 0.9755], ["Se", 0.8718, 0.8526, 0.1006], ["W", 0.3726, 0.5196, 0.038], ["Se", 0.0385, 0.1851, 0.9755], ["Se", 0.0383, 0.1855, 0.1003], ["W", 0.5375, 0.8513, 0.0388], ["Se", 0.2053, 0.5192, 0.9757], ["Se", 0.2051, 0.5188, 0.0997], ["W", 0.5366, 0.3514, 0.0386], ["Se", 0.2049, 0.0185, 0.9759], ["Se", 0.2042, 0.0188, 0.1005], ["W", 0.7051, 0.6877, 0.038], ["Se", 0.3715, 0.3523, 0.9758], ["Se", 0.3707, 0.3524, 0.1006], ["W", 0.8726, 0.0186, 0.038], ["Se", 0.5381, 0.6871, 0.976], ["Se", 0.5384, 0.6853, 0.1009], ["W", 0.7034, 0.1859, 0.0381], ["Se", 0.3726, 0.8527, 0.9764], ["Se", 0.371, 0.8518, 0.1009], ["W", 0.8736, 0.5187, 0.038], ["Se", 0.536, 0.186, 0.9765], ["Se", 0.5376, 0.1856, 0.1009], ["W", 0.0378, 0.8518, 0.0382], ["Se", 0.7057, 0.5188, 0.977], ["Se", 0.706, 0.5198, 0.0998], ["W", 0.0379, 0.3513, 0.0379], ["Se", 0.7044, 0.0184, 0.9765], ["Se", 0.7056, 0.0195, 0.1001], ["O", 0.6624, 0.2993, 0.4605], ["O", 0.404, 0.0663, 0.4561], ["O", 0.2029, 0.435, 0.5282], ["O", 0.864, 0.3774, 0.7408], ["O", 0.1686, 0.3279, 0.3792], ["Mg", 0.2007, 0.1442, 0.5523], ["O", 0.3966, 0.3844, 0.7832], ["Mg", 0.9914, 0.3368, 0.7041], ["O", 0.4234, 0.1136, 0.8027], ["O", 0.8875, 0.1412, 0.7231], ["Si", 0.8001, 0.613, 0.361], ["Si", 0.1381, 0.8508, 0.6351], ["Si", 0.9561, 0.951, 0.6023], ["O", 0.805, 0.1471, 0.8211], ["O", 0.5645, 0.691, 0.2605], ["O", 0.0323, 0.7027, 0.6145], ["Mg", 0.4785, 0.2216, 0.5021], ["O", 0.2419, 0.1589, 0.4804], ["Mg", 0.0137, 0.9178, 0.3997], ["O", 0.1353, 0.8515, 0.6956], ["O", 0.3592, 0.109, 0.5605], ["O", 0.7145, 0.4608, 0.3801], ["O", 0.4509, 0.5448, 0.5743], ["O", 0.5138, 0.0008, 0.5518], ["O", 0.8614, 0.8049, 0.5798], ["O", 0.6662, 0.3778, 0.8289], ["O", 0.425, 0.9325, 0.368], ["O", 0.8974, 0.9738, 0.6546], ["Si", 0.2475, 0.2855, 0.7586], ["Mg", 0.2294, 0.0902, 0.3198], ["O", 0.1879, 0.7707, 0.3287], ["Mg", 0.685, 0.0708, 0.7581], ["Si", 0.3307, 0.7821, 0.3443], ["O", 0.6805, 0.5624, 0.5964], ["O", 0.2014, 0.6098, 0.4628], ["O", 0.8551, 0.7154, 0.4087], ["Mg", 0.6784, 0.9969, 0.8623], ["O", 0.7272, 0.3559, 0.6541], ["O", 0.0297, 0.9382, 0.3265], ["Mg", 0.5215, 0.5096, 0.4763], ["Mg", 0.9461, 0.117, 0.7962], ["O", 0.7985, 0.3854, 0.5618], ["Si", 0.0556, 0.6882, 0.2935], ["O", 0.6682, 0.4295, 0.7334], ["Si", 0.4073, 0.631, 0.2759], ["O", 0.1037, 0.3854, 0.2941], ["O", 0.3286, 0.912, 0.8665], ["O", 0.3625, 0.5105, 0.3164], ["O", 0.7142, 0.6617, 0.3277], ["O", 0.8436, 0.1383, 0.3731], ["O", 0.2705, 0.1747, 0.7257], ["Si", 0.8049, 0.3137, 0.6122], ["Si", 0.1247, 0.7208, 0.7297], ["O", 0.2478, 0.5369, 0.621], ["Si", 0.2216, 0.3635, 0.3218], ["O", 0.0482, 0.3866, 0.1983], ["O", 0.7126, 0.8967, 0.3238], ["Mg", 0.1105, 0.7361, 0.492], ["Mg", 0.9641, 0.8213, 0.786], ["Mg", 0.2925, 0.27, 0.6622], ["Si", 0.7007, 0.7295, 0.8408], ["O", 0.4343, 0.6989, 0.7297], ["O", 0.3976, 0.0727, 0.2972], ["O", 0.3327, 0.6162, 0.8341], ["O", 0.3708, 0.5131, 0.4441], ["Mg", 0.755, 0.2776, 0.85], ["Mg", 0.4365, 0.9217, 0.4776], ["Si", 0.2812, 0.4543, 0.5808], ["Si", 0.7055, 0.7725, 0.292], ["Si", 0.5913, 0.7376, 0.7298], ["O", 0.2354, 0.105, 0.3911], ["O", 0.4774, 0.3748, 0.6393], ["O", 0.9896, 0.3652, 0.468], ["Si", 0.6038, 0.3287, 0.4106], ["O", 0.2546, 0.8141, 0.7638], ["Si", 0.7179, 0.3244, 0.7141], ["Mg", 0.8668, 0.6212, 0.5687], ["Si", 0.6727, 0.0413, 0.5618], ["O", 0.6127, 0.1726, 0.7283], ["O", 0.2429, 0.3022, 0.5963], ["Mg", 0.2847, 0.5633, 0.6922], ["Si", 0.8524, 0.9879, 0.7097], ["O", 0.9985, 0.0675, 0.5608], ["O", 0.9196, 0.6855, 0.4993], ["Si", 0.1091, 0.4867, 0.5014], ["Mg", 0.2918, 0.303, 0.4241], ["O", 0.0394, 0.787, 0.2547], ["O", 0.8929, 0.4825, 0.8608], ["O", 0.1393, 0.8898, 0.4442], ["Mg", 0.4436, 0.5348, 0.826], ["O", 0.5906, 0.1103, 0.8779], ["O", 0.6855, 0.6753, 0.4924], ["O", 0.6368, 0.0777, 0.3106], ["O", 0.5304, 0.9462, 0.8076], ["O", 0.6848, 0.9053, 0.7205], ["Mg", 0.6498, 0.5114, 0.672], ["Si", 0.1288, 0.481, 0.2454], ["Mg", 0.2693, 0.0068, 0.7563], ["O", 0.984, 0.6718, 0.7585], ["Mg", 0.8363, 0.5078, 0.7863], ["Si", 0.5112, 0.0751, 0.3382], ["O", 0.4854, 0.3566, 0.4292], ["O", 0.5521, 0.2061, 0.3704], ["Si", 0.2565, 0.0476, 0.4444], ["O", 0.2122, 0.3667, 0.7129], ["Mg", 0.8518, 0.0038, 0.5117], ["O", 0.0701, 0.5788, 0.2602], ["O", 0.1338, 0.2248, 0.8002], ["O", 0.061, 0.561, 0.5397], ["Si", 0.8374, 0.7452, 0.4699], ["O", 0.0979, 0.0282, 0.2352], ["O", 0.7601, 0.1171, 0.512], ["O", 0.8346, 0.8335, 0.2546], ["O", 0.3135, 0.6661, 0.3813], ["O", 0.2905, 0.5649, 0.2322], ["Si", 0.5239, 0.4487, 0.5858], ["Mg", 0.6668, 0.7276, 0.5673], ["O", 0.745, 0.8743, 0.863], ["O", 0.6901, 0.9101, 0.5648], ["Mg", 0.3808, 0.7677, 0.7894], ["O", 0.2772, 0.8562, 0.5245], ["Si", 0.4663, 0.0297, 0.8389], ["O", 0.5042, 0.3829, 0.5319], ["O", 0.8711, 0.1232, 0.2748], ["O", 0.9002, 0.9081, 0.4628], ["O", 0.727, 0.1474, 0.6082], ["O", 0.2956, 0.9006, 0.6205], ["Si", 0.7699, 0.0611, 0.3232], ["Mg", 0.7309, 0.5258, 0.8741], ["Mg", 0.0872, 0.5608, 0.6152], ["Mg", 0.9923, 0.2884, 0.4026], ["O", 0.608, 0.7042, 0.7891], ["O", 0.9133, 0.9451, 0.7558], ["O", 0.8213, 0.6952, 0.8299], ["O", 0.1079, 0.9699, 0.616], ["O", 0.5958, 0.594, 0.8723], ["Si", 0.9935, 0.8977, 0.2684], ["Si", 0.3501, 0.6423, 0.4383], ["Mg", 0.5191, 0.3046, 0.7826], ["O", 0.3996, 0.7628, 0.2947], ["O", 0.1369, 0.9542, 0.812], ["Mg", 0.808, 0.3061, 0.4983], ["O", 0.2363, 0.2483, 0.2952], ["O", 0.1357, 0.6049, 0.6981], ["O", 0.9256, 0.6205, 0.3302], ["O", 0.636, 0.6645, 0.6912], ["O", 0.9558, 0.3696, 0.6345], ["Si", 0.3572, 0.9684, 0.5663], ["O", 0.4667, 0.7798, 0.4606], ["H", 0.9526, 0.2071, 0.2829], ["H", 0.1145, 0.1174, 0.2446], ["H", 0.9649, 0.3047, 0.2056], ["H", 0.4025, 0.046, 0.2636], ["H", 0.9836, 0.5266, 0.8736], ["H", 0.2486, 0.9117, 0.853], ["H", 0.1447, 0.0382, 0.8231], ["H", 0.2834, 0.6083, 0.864]]}, "definitions": "The barrier for holes is the channel's valence edge less the insulator's, and that for electrons is the insulator's conduction edge less the channel's. By our own rule, the glass's valence edge passes over one filled level for every 20 anions, which in oxides usually puts it 0.2 to 0.7 eV under the highest, and with nitrogen can put it further. Its conduction edge passes over up to as many empty levels that are spread over fewer than ten atoms.", "run_times": ["r²SCAN and HSE06 on the channel in our DFT code, 2 runs (3 to 12 atoms): 24 to 45 s each on 16 vCPUs (AMD EPYC, Intel Xeon).", "melt, quench and vibrations of the glass with PET-MAD, 6 runs (120 atoms): 3,242 to 4,259 s each on 4 vCPUs (AMD EPYC).", "r²SCAN relaxation of the glass in our DFT code, 6 runs (120 atoms): 161 to 710 s each on 16 vCPUs (Intel Xeon).", "levels of the glass in our DFT code, once with HSE06 and twice with dielectric-dependent PBE0, 6 runs (120 atoms): 285 to 844 s each on 16 vCPUs (AMD EPYC, Intel Xeon).", "melt and quench of the film with PET-MAD, 16 runs (157 atoms): 1,236 to 3,500 s each on 4 vCPUs (AMD EPYC, Intel Xeon).", "relaxation of the sheet on the film with PET-MAD and D3, 16 runs (193 atoms): 312 to 792 s each on 4 vCPUs (AMD EPYC, Intel Xeon).", "r²SCAN+rVV10 relaxation of the stack in our DFT code, 16 runs (193 atoms): 72 to 167 s each on 16 vCPUs (AMD EPYC, Intel Xeon)."]}